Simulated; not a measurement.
{"formula": "Rb3Pu(PO4)2", "space_group": "C2/m", "property": "electric field gradients and quadrupole couplings", "method": {"name": "r²SCAN+U (U = 1 eV on Pu)", "program": "dft", "known_error": "In our tests on 74 crystals, none a known magnet or with a U, 83 quadrupole couplings lay typically 10% from the measured ones, but small ones can be far off, and in four salts with nearly degenerate d orbitals Fe's Mössbauer splittings were mostly 1.6 to 3 times too large."}, "notes": ["The gradients are for atoms at rest. Vzz is the tensor's principal value of largest size. A coupling is the size of eQVzz/h, for the isotope's tabulated quadrupole moment Q (Stone, IAEA, INDC(NDS)-0833, 2021). A site's number counts its element's sites in the structure's order.", "Spin–orbit coupling is left out, which can move the gradients at and beside Pu. In our tests it moved some heavy elements' by next to nothing, and Bi's in Bi₂Se₃ by over half.", "The gradients are those of the magnetic state, whose order, uneven filling of the orbitals or slight distortion can give a site a gradient or an asymmetry that the structure's symmetry forbids. Where it makes a site's atoms differ, the largest is given. An NQR line leaves out the hyperfine field of that order, which would split it.", "The remaining notes are on the crystal's structure and ground state.", "With spin–orbit coupling a gap in r²SCAN+U is usually too narrow, so it needn't be nearer the real one than the gap without.", "r²SCAN+U can choose the wrong magnetic order, or give one to a crystal that really has none."], "caution": "The crystal's structure or ground state is in some doubt; see the notes after the results.", "values": {"sites": {"Rb1": {"Vzz_1e21_V_per_m2": -1.65, "asymmetry": 0.63, "Vzz_axis": "at 32° to its shortest bond (to O)", "isotope": "87Rb", "quadrupole_coupling_size_MHz": 5.33, "highest_NQR_line_MHz": 2.84}, "Rb2": {"Vzz_1e21_V_per_m2": 1.73, "asymmetry": 0.21, "Vzz_axis": "along b", "isotope": "87Rb", "quadrupole_coupling_size_MHz": 5.57, "highest_NQR_line_MHz": 2.81}, "Pu": {"Vzz_1e21_V_per_m2": null}, "P": {"Vzz_1e21_V_per_m2": -2.27, "asymmetry": 0.19}, "O1": {"Vzz_1e21_V_per_m2": 8.38, "asymmetry": 0.07, "isotope": "17O", "quadrupole_coupling_size_MHz": 5.19, "highest_NQR_line_MHz": 1.56}, "O2": {"Vzz_1e21_V_per_m2": 7.51, "asymmetry": 0.01, "isotope": "17O", "quadrupole_coupling_size_MHz": 4.65, "highest_NQR_line_MHz": 1.39}, "O3": {"Vzz_1e21_V_per_m2": 8.69, "asymmetry": 0.03, "isotope": "17O", "quadrupole_coupling_size_MHz": 5.38, "highest_NQR_line_MHz": 1.61}}}, "structure": {"cell": {"a": 9.98, "b": 5.747, "c": 8.241, "beta": 91.15}, "sites": [["Rb", "2a", 0, 0, 0], ["Rb", "4i", 0.3136, 0, 0.2365], ["Pu", "2c", 0, 0, 0.5], ["P", "4i", 0.3454, 0, 0.7258], ["O", "4i", 0.22, 0, 0.6117], ["O", "4i", 0.3035, 0, 0.9018], ["O", "8j", 0.0683, 0.2806, 0.3101]], "relaxed_in": "r²SCAN+U (U = 1 eV on Pu)", "starting_structure": "a calculated one from the Alexandria database"}, "ground_state": {"method": "r²SCAN+U", "program": "dft", "energy_above_hull_meV_per_atom": 0, "magnetic_order": "ferromagnetic", "kind_of_order_is_decided_in_this_method": false}, "notes_on_the_results": {"notes": ["In 10²¹ V/m², Vzz comes out as −10.2 (asymmetry 0.49) at Pu. That isn't given as a value, since the f shell may be partly filled, and this calculation can't be relied on for which of its orbitals are filled.", "The remaining notes are on the crystal's structure and ground state.", "The crystal's relaxation moved far from the starting structure.", "The crystal's relaxation began in space group P-3m1 with 14 atoms in the primitive cell, and didn't keep that symmetry.", "The ground state's moments on plutonium are the spins alone, without the orbital moments that spin–orbit coupling brings. The real moments on plutonium, and their order, may be quite different, or they may vanish.", "The magnetic order is undecided, since the lowest states are too close to rank with confidence.", "The electrons with a U may settle in several states, and this is the lowest that a search found in this cell. An order of f orbitals can distort a crystal far more here than it really does."]}, "run_times": {"this_property": ["r²SCAN+U single point with electric field gradients (14 atoms, 196 k-points, spin-polarised): 49 s on 16 vCPUs (Intel Xeon)."]}}